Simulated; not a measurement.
{"formula": "Rb2Mg5Tl3", "space_group": "I4/mmm", "property": "relaxed structure and formation energy", "method": {"name": "r²SCAN", "program": "our DFT code", "known_error": "On alloys and other crystals with few anions or none in our tests, it missed measured formation enthalpies by 0.05 eV per atom and volumes by 1.5% on average. Its competing phases and elements may have used any of our builds. Put on one zero, their energies agreed within 0.13 meV per atom in nine of ten, but about one magnetic run in fifty ended in another state."}, "notes": ["A learned potential took the relaxation's first steps, and DFT finished it. No distortion of lower symmetry was looked for, except any that an order of spins or orbitals brings, so the crystal may be unstable against one.", "The values with spin–orbit coupling rest on a further run, with no atom moved. All the others leave it out. In our tests on six compounds, our DFT code and VASP differed by 0.01 eV per atom on average in the coupling's effect on the formation energy.", "The hull is built from a list of measured and predicted phases of these elements, in the same method. Most of those were relaxed by a learned potential and then loosely by DFT, which in a few left the potential's cell as it was.", "Without spin–orbit coupling, which lowers free atoms of Tl, Pb, Bi and Po, the cohesive energy is too high.", "The states at the Fermi level are averaged over about 0.1 eV.", "A label such as Mg1 counts that element's sites, in the structure's order.", "The formation energy is relative to bcc Rb, hcp Mg and hcp Tl.", "Our list of phases has no other structure of this formula, so none was compared."], "values": {"formation_energy_eV_per_atom": -0.098, "energy_above_hull_meV_per_atom": 0, "cohesive_energy_eV_per_atom": 1.73, "band_gap_eV": 0.0, "states_at_fermi_level_per_eV_per_atom": 0.51, "unenhanced_sommerfeld_coefficient_mJ_per_K2_per_mol_of_atoms": 1.2, "density_g_per_cm3": 4.86, "volume_Å3_per_atom": 30.93, "magnetic_order": "none", "formation_energy_with_spin_orbit_eV_per_atom": -0.134, "band_gap_with_spin_orbit_eV": 0.0, "states_at_fermi_level_with_spin_orbit_per_eV_per_atom": 0.5, "dimensions_of_bonding": 3, "is_polar": false, "nearest_neighbours_Å": {"Mg–Tl": 2.96, "Mg–Mg": 3.1, "Rb–Tl": 3.82}, "neighbours": {"Rb": "5 Tl (4 at 3.82 and 1 at 4.11 Å), 4 Mg at 3.98 Å and 4 Rb at 4.37 Å", "Mg1": "8 Mg at 3.10 Å and 6 Tl (2 at 3.46 and 4 at 3.51 Å)", "Mg2": "4 Tl (2 at 2.96 and 2 at 3.10 Å), 7 Mg (2 at 3.10, 4 at 3.51 and 1 at 3.71 Å) and 2 Rb at 3.98 Å", "Tl1": "12 Mg (8 at 3.10 and 4 at 3.51 Å) [distorted cuboctahedron]", "Tl2": "5 Mg (4 at 2.96 and 1 at 3.46 Å) and 5 Rb (4 at 3.82 and 1 at 4.11 Å)"}, "lowest_mixture_of_other_formulas": [{"formula": "Rb8Tl11", "space_group": "R-3c", "share_of_atoms": 0.475, "formation_energy_eV_per_atom": -0.195, "structure_is_from": "the Materials Project"}, {"formula": "Mg", "share_of_atoms": 0.438}, {"formula": "Mg5Tl2", "space_group": "Ibam", "share_of_atoms": 0.087, "formation_energy_eV_per_atom": -0.059, "structure_is_from": "the Materials Project"}], "energy_above_that_mixture_meV_per_atom": -1}, "structure": {"cell": {"a": 4.969, "c": 25.052}, "sites": [["Rb", "4e", 0, 0, 0.302], ["Mg", "2a", 0, 0, 0], ["Mg", "8g", 0, 0.5, 0.074], ["Tl", "2b", 0, 0, 0.5], ["Tl", "4e", 0, 0, 0.1381]], "relaxed_in": "r²SCAN", "before_relaxation": {"source": "a guess, made by putting other elements into another crystal's structure, and relaxing or resizing it with learned potentials", "space_group": "I4/mmm", "cell": {"a": 5.06, "c": 23.934}, "sites": [["Rb", "4e", 0, 0, 0.3026], ["Mg", "2a", 0, 0, 0], ["Mg", "8g", 0, 0.5, 0.0754], ["Tl", "2b", 0, 0, 0.5], ["Tl", "4e", 0, 0, 0.1373]]}}, "notes_on_the_results": {"notes": ["No lower state came from starting with parallel or opposed spins."]}, "run_times": {"relaxation_and_ground_state": ["The learned potential PET-MAD, first guess at the structure, which DFT may not use (10 atoms): 11 s on 4 vCPUs (AMD EPYC).", "Our DFT code, r²SCAN single point, 7 runs (10 atoms): from 8 s (100 k-points, light settings) to 22 s (100 k-points, spin-polarised, light settings) on 4 vCPUs (Intel Xeon), summing to 1.7 min.", "Our DFT code, r²SCAN single point, 4 runs (20 atoms, spin-polarised, light settings): from 5 s (50 k-points) to 23 s (64 k-points) on 16 vCPUs, summing to 57 s.", "Our DFT code, r²SCAN relaxation (10 atoms, 128 k-points, 10 steps): 14 s on 16 vCPUs (Intel Xeon).", "Our DFT code, r²SCAN single point with band energies (10 atoms, 144 k-points, bands at 91 k-points): 13 s on 16 vCPUs (Intel Xeon).", "Our DFT code, r²SCAN single point with density of states (10 atoms, 64 k-points, 512-point k-mesh for the density of states): 17 s on 4 vCPUs (Intel Xeon).", "Our DFT code, r²SCAN+SOC single point with density of states (10 atoms, 64 k-points, 512-point k-mesh for the density of states): 12 s on 16 vCPUs (Intel Xeon).", "Together these used 34 vCPU-minutes."]}}